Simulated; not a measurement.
{"material": "amorphous Al₇₀Hf₃₀ oxynitride with 39% N", "family": "amorphous high-κ oxides", "design": {"base": "Al", "second": "Hf", "second_percent": 30, "third": null, "third_percent": 0, "fourth": null, "fourth_percent": 0, "nitrogen": 39}, "nominal_atomic_percent": {"Al": 29.4, "Hf": 12.6, "N": 22.62, "O": 35.38}, "method": "One cell of this glass, which learned potentials quenched from the melt and DFT then relaxed. One cell's values scatter about the glass's. Springs kept the hot anions from pairing. So fast a quench leaves more disorder than a real glass has, and the composition may really crystallise or unmix. VASP then calculated the cells in r²SCAN+rVV10 at one k-point, without spin. A cell counts as relaxed if no force is over 0.15 eV/Å. A learned potential proposes how the ions follow a strain or a field, and directions in which it slides are pinned. That can leave one cell's modulus a fifth too high. The moduli are Voigt's averages, an upper bound. Neighbours are counted within 1.32 times the cation's usual distance to its three nearest anions, and their means are over the cations. The mean bond length averages each kind of bond's median. The formation energy is from the elements' crystals and molecules, whose runs had their own cutoff and k-meshes, with no correction. The electrons' responses are plain r²SCAN's. The spectrum is of independent electrons on a finer mesh, with the empty bands raised by HSE06's shift. Tauc's line is fitted where α is 30,000 to 200,000 per cm, and no gap is given where it ends well below the cells' lowest transitions. The index is at 633 nm, from ε∞ in a finite field, with that spectrum's dispersion.", "check_against_measurements": {"summary": "Against measurements on dense films and bulk glasses of oxides and oxynitrides, this method's mean error, and its root-mean-square error in a change, were: density 1% low and 5% (45 cases); Young's modulus 18% low and 21% (29 cases); index 1% high and 3% (34 cases); dielectric constant κ 3% low and 37% (76 cases); Tauc gap 13% low and 23% (31 cases, and 1 with no value). Over amorphous materials of all sorts, they were 1% high and 2% for 50 bond lengths, and 1% high and 13% for 53 coordination numbers. No formation energy or thermal conductivity was compared.", "properties": {"density": {"bar": "met", "least_change_taken_as_resolved": "12%"}, "Young's modulus": {"bar": "missed, with an error in a change of 21% (23% among films), against a bar of 11% and 64% for predicting no change", "least_change_taken_as_resolved": "26%"}, "refractive index": {"bar": "missed, with an error in a change of 4.1% among films, against a bar of 3.5% and 19% for predicting no change", "least_change_taken_as_resolved": "7%"}, "dielectric constant κ": {"bar": "missed, with an error in a change of 37% (45% among films), against a bar of 15% and 90% for predicting no change", "least_change_taken_as_resolved": "57%"}, "Tauc gap": {"bar": "missed, with an error in a change of 23%, against a bar of 9% and 39% for predicting no change", "least_change_taken_as_resolved": "26%"}, "mean bond length": {"bar": "missed, with an error in a change of 2.7% among films, against a bar of 2% and 22% for predicting no change", "least_change_taken_as_resolved": "4%"}, "mean coordination number": {"bar": "missed, with an error in a change of 13% (15% among films), against a bar of 10% and 69% for predicting no change", "least_change_taken_as_resolved": "17%"}}}, "atoms_in_the_cell": {"Al": 30, "Hf": 12, "N": 22, "O": 36}, "density_g_per_cm3": 5.527, "youngs_modulus_gpa": 185.082, "mean_coordination": 4.833, "mean_bond_length_angstrom": 1.941, "formation_energy_ev_per_atom": -2.583, "static_dielectric_constant": 12.935, "refractive_index": 2.031, "tauc_gap_ev": 3.825, "bulk_modulus_gpa": 151.093, "shear_modulus_gpa": 71.414, "electronic_dielectric_constant": 3.975, "hse06_gap_between_levels_at_gamma_ev": 3.556, "failures": [], "structure_from_the_learned_potential": {"cubic_cell_side_angstrom": 10.501, "positions_angstrom": {"Al": [[3.666, 6.47, 9.799], [5.388, 2.625, 2.511], [3.746, 1.048, 4.897], [9.041, 9.285, 6.893], [1.268, 2.443, 9.218], [5.854, 5.12, 7.336], [4.645, 5.694, 2.178], [8.479, 8.769, 3.82], [1.422, 7.547, 7.235], [10.031, 0.031, 10.182], [2.902, 8.842, 4.619], [3.347, 8.654, 1.655], [3.12, 5.742, 5.246], [2.525, 3.519, 3.434], [0.725, 4.23, 5.964], [1.488, 5.286, 8.638], [7.397, 6.812, 9.486], [1.938, 1.014, 1.384], [5.871, 5.66, 4.437], [10.192, 3.717, 2.319], [1.97, 9.043, 9.544], [6.196, 8.728, 5.498], [4.431, 7.499, 6.964], [6.641, 0.959, 6.192], [6.017, 7.984, 1.644], [5.853, 10.349, 3.277], [4.554, 0.275, 0.396], [4.495, 10.463, 7.795], [8.269, 6.247, 1.965], [2.648, 3.917, 0.868]], "Hf": [[0.341, 1.083, 4.45], [10.07, 7.452, 9.268], [7.185, 9.742, 9.245], [8.798, 4.111, 10.02], [9.179, 1.76, 7.155], [3.733, 3.07, 6.917], [8.733, 1.108, 2.039], [0.27, 8.882, 2.138], [8.618, 6.318, 6.603], [6.245, 2.421, 9.598], [8.146, 3.703, 4.412], [1.329, 0.264, 7.084]], "N": [[9.579, 2.458, 3.505], [5.433, 0.348, 9.311], [9.626, 10.143, 3.319], [9.965, 0.141, 6.059], [0.062, 6.218, 7.572], [2.808, 7.437, 6.0], [2.114, 7.171, 9.017], [2.263, 0.001, 5.269], [8.266, 0.258, 0.084], [6.446, 6.349, 2.519], [0.419, 2.433, 6.188], [0.32, 8.869, 0.023], [0.396, 8.976, 7.783], [3.941, 3.926, 2.162], [7.757, 0.156, 7.497], [4.126, 7.065, 0.993], [2.09, 8.58, 2.975], [4.82, 1.238, 6.485], [8.262, 8.099, 5.549], [8.804, 6.171, 0.08], [8.32, 8.018, 8.371], [2.823, 10.083, 0.48]], "O": [[8.939, 4.864, 2.779], [5.087, 1.924, 0.788], [4.833, 6.438, 8.366], [6.562, 8.024, 10.437], [9.567, 4.808, 5.538], [1.901, 1.797, 2.983], [9.297, 7.57, 2.663], [2.482, 1.942, 8.046], [0.265, 0.564, 1.226], [7.698, 2.346, 5.867], [2.125, 4.554, 7.14], [7.372, 5.531, 8.232], [5.671, 7.041, 5.742], [8.111, 2.771, 8.678], [0.382, 3.973, 9.244], [9.5, 2.895, 0.899], [4.677, 9.177, 4.399], [1.773, 4.783, 4.59], [1.327, 4.225, 2.037], [7.079, 5.095, 5.749], [3.242, 2.778, 4.984], [2.912, 9.767, 8.166], [7.031, 8.999, 2.807], [4.996, 9.57, 1.709], [5.333, 3.573, 8.2], [4.177, 6.0, 3.865], [6.954, 3.828, 0.256], [0.1, 1.134, 8.882], [6.785, 10.327, 4.885], [6.241, 3.85, 3.683], [2.872, 4.84, 9.882], [6.881, 1.397, 2.607], [2.147, 2.338, 0.23], [4.626, 1.193, 3.401], [5.335, 9.02, 7.144], [4.486, 4.879, 6.151]]}}, "structure_relaxed_by_dft": {"cubic_cell_side_angstrom": 10.484, "positions_angstrom": {"Al": [[3.653, 6.453, 9.794], [5.376, 2.635, 2.506], [3.729, 1.069, 4.876], [9.036, 9.26, 6.89], [1.267, 2.452, 9.199], [5.857, 5.103, 7.347], [4.619, 5.685, 2.204], [8.459, 8.768, 3.812], [1.417, 7.558, 7.227], [10.0, 0.045, 10.161], [2.914, 8.819, 4.612], [3.329, 8.65, 1.65], [3.07, 5.697, 5.276], [2.521, 3.522, 3.41], [0.718, 4.174, 5.928], [1.49, 5.283, 8.576], [7.393, 6.807, 9.476], [1.924, 1.012, 1.38], [5.827, 5.626, 4.472], [10.18, 3.73, 2.314], [1.955, 9.04, 9.516], [6.201, 8.694, 5.48], [4.425, 7.478, 6.959], [6.646, 0.946, 6.178], [5.989, 7.968, 1.646], [5.85, 10.335, 3.269], [4.539, 0.28, 0.396], [4.489, 10.44, 7.77], [8.237, 6.243, 1.984], [2.65, 3.911, 0.845]], "Hf": [[0.348, 1.046, 4.43], [10.061, 7.417, 9.274], [7.165, 9.716, 9.225], [8.781, 4.111, 9.993], [9.18, 1.775, 7.138], [3.76, 3.062, 6.908], [8.725, 1.134, 2.031], [0.26, 8.875, 2.116], [8.598, 6.306, 6.603], [6.26, 2.382, 9.586], [8.119, 3.693, 4.398], [1.338, 0.291, 7.072]], "N": [[9.594, 2.462, 3.503], [5.421, 0.347, 9.29], [9.606, 10.137, 3.312], [9.945, 0.131, 6.046], [0.061, 6.222, 7.565], [2.802, 7.424, 5.997], [2.1, 7.16, 9.018], [2.275, 10.482, 5.262], [8.234, 0.284, 0.074], [6.415, 6.344, 2.543], [0.46, 2.376, 6.2], [0.311, 8.866, 0.01], [0.399, 8.981, 7.776], [3.939, 3.923, 2.143], [7.759, 0.151, 7.481], [4.113, 7.059, 1.009], [2.067, 8.598, 2.968], [4.818, 1.232, 6.462], [8.232, 8.074, 5.534], [8.779, 6.168, 0.099], [8.311, 7.989, 8.343], [2.805, 10.069, 0.469]], "O": [[8.91, 4.855, 2.785], [5.089, 1.917, 0.794], [4.826, 6.419, 8.363], [6.545, 8.009, 10.417], [9.535, 4.753, 5.572], [1.913, 1.795, 2.977], [9.277, 7.561, 2.664], [2.496, 1.973, 8.039], [0.248, 0.547, 1.235], [7.691, 2.332, 5.844], [2.141, 4.576, 7.059], [7.373, 5.508, 8.246], [5.669, 7.015, 5.751], [8.103, 2.768, 8.655], [0.373, 3.976, 9.187], [9.494, 2.904, 0.893], [4.688, 9.133, 4.374], [1.729, 4.759, 4.55], [1.326, 4.236, 2.001], [7.072, 5.073, 5.764], [3.248, 2.8, 4.969], [2.906, 9.768, 8.156], [7.029, 9.0, 2.775], [4.98, 9.561, 1.703], [5.347, 3.549, 8.191], [4.135, 5.971, 3.888], [6.952, 3.799, 0.273], [0.11, 1.139, 8.873], [6.784, 10.299, 4.869], [6.199, 3.847, 3.709], [2.865, 4.819, 9.831], [6.882, 1.429, 2.62], [2.127, 2.335, 0.229], [4.626, 1.191, 3.395], [5.333, 8.998, 7.134], [4.501, 4.872, 6.145]]}}, "run_times": ["melt and quench on the learned potential PET-MAD-S 1.6 (with VASP's single points, to correct its pressure), 6 runs (100 atoms): 3,131 to 8,741 s each on 4 vCPUs (AMD EPYC, Intel Xeon).", "r²SCAN+rVV10 relaxation in VASP, 6 runs (100 atoms): 246 to 717 s each on 16 vCPUs (AMD EPYC, Intel Xeon).", "r²SCAN response to a field in VASP, 4 runs (100 atoms): 1,049 to 1,281 s each on 16 vCPUs (AMD EPYC, Intel Xeon).", "r²SCAN+rVV10 force constants in VASP, 4 runs (100 atoms): 392 to 657 s each on 16 vCPUs (AMD EPYC).", "r²SCAN+rVV10 elastic constants in VASP, 6 runs (100 atoms): 687 to 1,460 s each on 16 vCPUs (AMD EPYC, Intel Xeon).", "HSE06 levels in VASP, 4 runs (100 atoms): 68 to 199 s each on 16 vCPUs (AMD EPYC).", "r²SCAN optical spectrum in VASP, 4 runs (100 atoms): 458 to 608 s each on 16 vCPUs (AMD EPYC)."]}